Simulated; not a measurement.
{"formula": "MgIr2O6", "space_group": "P4_2/mnm", "property": "surface energy and work function", "of": {"face": "(1 0 0)", "termination": "3 O, with MgIr2 at 0.88 Å beneath it as cut"}, "method": {"name": "r²SCAN on a slab", "program": "dft", "known_error": "In our r²SCAN tests on four faces of Fe and Ni, work functions were 0.25 to 1.0 eV too low, and Fe's mean surface energy matched measurement; other magnets' are untested."}, "notes": ["The slab was started in the crystal's magnetic order, and no other was tried at the face.", "The surface stress is rough: in our test on one face of a metal, it went from 0.8 to 1.9 N/m with the mesh and the thickness.", "The moments are sizes, for each element's outermost atoms, however deep those lie. Each is within a sphere whose radius is about 0.4 of its atom's shortest bond, so a change in that bond at the face changes the value by that alone.", "The cut breaks 9.5 Ir–O (1.92 Å) and 4.8 Mg–O (2.00 Å) bonds per nm², for the two new faces together.", "The slab is bare and stoichiometric. A learned potential (PET-OMat) chose its cut and starting positions, from which r²SCAN relaxed it. A reconstruction may have been missed, and no other thickness was tried.", "The values leave out spin–orbit coupling.", "The remaining notes are on the crystal's structure and ground state.", "Without a U, r²SCAN can turn an insulating oxide or halide with moments into a metal.", "The magnetic orders were compared without spin–orbit coupling, which is strong on Ir, and can change which is lowest.", "r²SCAN can give a metal moments that are too large, or that the real one lacks, and can choose the wrong order."], "caution": "The crystal's structure or ground state is in some doubt; see the notes after the results.", "values": {"surface_energy_J_per_m2": 1.76, "work_function_eV": 6.2, "tensile_surface_stress_averaged_over_directions_N_per_m": 1.3, "outer_atoms_move_out_from_slab_middle_A": {"O": 0.14}, "moment_within_spheres_of_topmost_atoms_μB": {"Ir": 0.55}, "their_moment_within_spheres_in_the_crystal_μB": {"Ir": 0.38}}, "structure": {"cell": {"a": 4.519, "c": 9.289}, "sites": [["Mg", "2a", 0, 0, 0], ["Ir", "4e", 0, 0, 0.3318], ["O", "4f", 0.3137, 0.3137, 0], ["O", "8j", 0.3008, 0.3008, 0.3306]], "relaxed_in": "r²SCAN", "starting_structure": "a guess, made by putting other elements into another crystal's structure, and relaxing or resizing it with learned potentials", "slab": {"atoms": 54, "thickness_A": 13.6, "surface_cell": {"a": 4.52, "b": 9.29, "gamma": 90.0}}}, "ground_state": {"method": "r²SCAN", "program": "dft", "energy_above_hull_meV_per_atom": 0, "magnetic_order": "antiferromagnetic"}, "notes_on_the_results": {"notes": ["The remaining notes are on the crystal's structure and ground state.", "Spin–orbit coupling takes the ground state's density of states at the Fermi level from 0.22 to 0.16 per eV per atom.", "By the formula's charges, its Ir has four 5d electrons, and in an octahedron spin–orbit coupling usually leaves such an ion with no moment (J = 0). So the real crystal may well have no moments on Ir, and no order of them. In our tests K₂OsBr₆ and Ba₂YIrO₆ kept their moments even with the coupling, though both are really non-magnetic (Warzanowski et al., doi:10.1103/PhysRevB.108.125120, 2023; and Hammerath et al., arXiv:1707.06027, 2017).", "Spin–orbit coupling takes the ground state's largest spin moment from 0.38 to 0.14 μB."]}, "run_times": {"this_property": ["The learned potential PET-OMat, first guess at the structure, which DFT may not use (18 atoms): 10 s on 4 vCPUs (AMD EPYC).", "The learned potential PET-OMat, screening and relaxations of candidate slabs, 4 runs: from 90 s (at most 96 atoms, 1 face) to 6.1 min (at most 96 atoms, 10 faces) on 16 vCPUs (AMD EPYC), summing to 14 min.", "r²SCAN relaxation in a fixed cell, 5 runs (spin-polarised, cell with vacuum): from 63 s (36 atoms, 64 k-points, 5 steps) to 5.6 min (72 atoms, 32 k-points, 8 steps) on 16 vCPUs (AMD EPYC), summing to 18 min.", "r²SCAN single point, 8 runs (spin-polarised): from 36 s (18 atoms, 1,008 k-points) to 5.7 min (72 atoms, 72 k-points, cell with vacuum) on 16 vCPUs (AMD EPYC), summing to 21 min.", "Together these used 14 vCPU-hours.", "These runs were for 4 cuts of its faces together."]}}